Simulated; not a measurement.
{"formula": "Na2RhF5", "space_group": "Cmcm", "property": "Bader charges", "method": {"name": "r²SCAN, with Bader's analysis of the density", "program": "our DFT code", "known_error": "In our tests on over 100 crystals, our DFT code's and VASP's mean charges of an element differed by 0.01 e in the median, and by about 0.3 e at most, in perchlorates, where our DFT code's match a calculation with all the electrons."}, "notes": ["Sites are numbered by element in the order of the structure's list, and are given only where an element's atoms differ by 0.05 e or more.", "A Bader charge is not an oxidation state: in a salt it's usually smaller, and in an alloy it also counts how the atoms share the space.", "Our own script averages the atoms' charges, and gives any maximum of the density on a bond between two like atoms of a non-metal or metalloid to those atoms."], "caution": "The crystal's structure or ground state is in some doubt; see the notes after the results.", "values": {"mean_charges_e": {"Na": 0.91, "Rh": 1.69, "F": -0.7}, "charges_of_unlike_sites_e": {"F1": -0.65, "F2": -0.7, "F3": -0.73}, "mean_basin_volumes_Å3": {"Na": 8.8, "Rh": 12.3, "F": 16.2}}, "structure": {"cell": {"a": 3.987, "b": 11.376, "c": 10.675}, "sites": [["Na", "8f", 0, 0.1412, 0.0647], ["Rh", "4c", 0, 0.835, 0.25], ["F", "4c", 0, 0.3107, 0.25], ["F", "8f", 0, 0.0457, 0.6187], ["F", "8f", 0, 0.2821, 0.61]], "relaxed_in": "r²SCAN", "starting_structure": "a calculated one from the Alexandria database"}, "ground_state": {"method": "r²SCAN", "program": "our DFT code", "energy_above_hull_meV_per_atom": 59, "magnetic_order": "none"}, "notes_on_the_results": {"notes": ["The basins leave out 9% of the cell, where the density is under 0.001 electrons per bohr³.", "The remaining notes are on the crystal's structure and ground state.", "In our tests on compounds of Rh, Ir, Pd, Pt or Au with oxygen or a halogen, so narrow a gap in r²SCAN was typically 45 to 65% narrower than HSE06's, which may itself be too wide."]}, "run_times": {"this_property": ["Our DFT code, r²SCAN single point with Bader charges (16 atoms, 180 k-points): 32 s on 4 vCPUs (Intel Xeon)."]}}